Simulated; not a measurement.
{"formula": "NaTl2PaTe4", "space_group": "P2/m", "property": "refractive index and optical absorption", "method": {"name": "r²SCAN+rVV10 by independent particles, moved to HSE06's gap, without excitons, local fields, phonons or spin–orbit coupling", "program": "dft", "known_error": "In our tests on 54 crystals with direct gaps over 1.2 eV, it missed the refractive index measured below the gap by 3% on average, while Abbe numbers were about a quarter too high, and absorption near the edge was often only half the measured."}, "notes": ["The onsets share the error of HSE06's gap. In our three tests on gaps that end in an empty f level, HSE06 without spin–orbit coupling lay 0 to 1.1 eV above the measured optical gap.", "Coordinates of k are in the reciprocal axes of the conventional cell.", "The remaining notes are on the crystal's structure and ground state.", "Few compounds of Pa have been made, so a missing competing phase is likelier than usual.", "The ground state's two gaps alone don't show whether spin–orbit coupling has inverted the bands.", "With spin–orbit coupling a gap in r²SCAN+rVV10 is usually too narrow, unless the bands are inverted, so it needn't be nearer the real one than the gap without."], "caution": "Some of these results are doubtful; see the notes after them.", "structure": {"cell": {"a": 7.651, "b": 4.493, "c": 8.37, "beta": 107.26}, "sites": [["Na", "1a", 0, 0, 0], ["Tl", "1f", 0, 0.5, 0.5], ["Tl", "1g", 0.5, 0, 0.5], ["Pa", "1e", 0.5, 0.5, 0], ["Te", "2m", 0.2753, 0, 0.7855], ["Te", "2n", 0.2631, 0.5, 0.2181]], "relaxed_in": "r²SCAN+rVV10", "starting_structure": "a calculated one from the Alexandria database"}, "values": {"refractive_index_at_long_wavelengths": 3.0, "electronic_permittivity": 9.02, "refractive_index_at_589_nm": 3.67, "refractive_index_at_589_nm_by_polarisation": {"at 33° from a": 3.25, "along b": 3.8, "at 15° from c": 3.93}, "birefringence_at_long_wavelengths": 0.422, "birefringence_at_589_nm": 0.679, "abbe_number": null, "onset_of_direct_absorption_at_1_per_μm_eV": 1.67, "onset_above_band_gap_eV": 0.7, "onset_of_direct_absorption_at_10_per_μm_eV": 2.18, "direct_absorption_at_589_nm_per_μm": 5.8, "efficiency_of_an_ideal_solar_cell_0.5_μm_thick_by_direct_absorption_percent": 15.3}, "ground_state": {"method": "r²SCAN+rVV10", "program": "dft", "energy_above_hull_meV_per_atom": 8, "magnetic_order": "none"}, "notes_on_the_results": {"notes": ["Every transition is moved up by 0.68 eV, which makes the least direct gap 1.36 eV, as in HSE06. The band gap in HSE06 is 0.98 eV, and without phonons nothing is absorbed between the two.", "The transition across r²SCAN+rVV10's least direct gap, at the zone-boundary point k = (0, 0, 0.5), is forbidden or nearly so: its Kane energy 2|p|²/m is under 0.01 eV. The first transition at that point whose mean Kane energy is 1 eV or more lies 2.20 eV higher.", "Direct absorption that is under 1 per μm, but can still matter in a thick piece, begins at the least direct gap of 1.36 eV.", "The polarisations' onsets lie close together: their spread, from where one reaches 1 per μm to where all do, is 0.06 eV.", "Up to 8 eV, the mean ε₂, smoothed by 0.1 eV, has peaks of 8.4 at 3.0 eV, 12 at 3.7 eV and 13 at 5.2 eV.", "Light of 589 nm lies above the direct gap, so the index there is the real part of a complex one, which we haven't tested and which can change fast with the wavelength. The mean index rises by 0.0711 from 656 to 486 nm, for an Abbe number of 37.8, which doesn't count, since the crystal absorbs at or near those wavelengths.", "Sunlight (AM1.5G) offers 49.4 mA/cm² above the band gap of 0.98 eV, of which a film 500 nm thick on a mirror, with no reflection at its front, absorbs 24.8 by direct transitions. With only the radiative loss of a perfect absorber with that gap, a film's efficiency would be 15.3%. With so indirect a gap a real film also absorbs with a phonon's help, as silicon does, and could be far more efficient. That is as uncertain as the absorption near the edge.", "The shift exceeds the gap that it corrects, so the strength of the absorption near the edge is uncertain. If p, d or f levels of Tl, Pa and Te form a band edge, spin–orbit coupling mixes them, which can brighten a weak or forbidden transition, though not one that parity forbids. r²SCAN+rVV10 misplaces the f levels of Pa, so the transitions from or to them are unreliable.", "Spin–orbit coupling, which is left out, narrows the least direct gap by 0.12 eV, and may move the onsets by as much.", "The remaining notes are on the crystal's structure and ground state.", "In r²SCAN+rVV10, a gap as narrow as this crystal's is often half the real one, or less."]}, "run_times": {"this_property": ["HSE06 single point with band energies (8 atoms, 54 k-points, bands at 9 k-points): 3.2 min on 16 vCPUs (Intel Xeon).", "HSE06 single point (8 atoms, 54 k-points): 97 s on 16 vCPUs (Intel Xeon).", "r²SCAN+rVV10 single point with independent-particle optics (8 atoms, 120 k-points, 60-point k-mesh for the optics, 116 bands, k·p interpolation between the k-points): 88 s on 4 vCPUs (Intel Xeon).", "r²SCAN+rVV10 single point with independent-particle optics (8 atoms, 120 k-points, 1 k-point for the optics, 26 empty bands): 56 s on 4 vCPUs (Intel Xeon).", "Together these used 86 vCPU-minutes."]}}